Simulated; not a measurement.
{"conductor": "MoP (WC type)", "space_group": "P-6m2 (187)", "shape": "a free-standing (0001) film with both faces ending in Mo", "atoms_in_the_bare_cut's_repeat": "Mo3P2", "cover_on_the_upper_face": "O", "nominal_thickness_nm_at_r²SCAN's_lattice": 0.8, "series": ["The (0001) films of MoP (WC type) with both faces ending in Mo, with O on the upper face", "Covers on the 0.80 nm (0001) film of MoP (WC type) with both faces ending in Mo"], "about": "The ballistic conductance counts the channels that are open along the current, with the atoms at rest. It's the most that this perfect periodic structure could pass, with ideal contacts, and isn't a resistivity: a real line conducts far less once it's longer than a mean free path, and roughness can scatter its surface's states most.", "method": "Plane-wave PAW DFT in VASP, in r²SCAN, PBEsol, RPBE and PBEsol+SOC, at 450 eV, with the datasets O, P and Mo_pv, about 13 Å of vacuum and no dipole correction. The structure is r²SCAN's, and in PBEsol and RPBE it's scaled evenly to that method's own bulk volume, without being relaxed again. PBEsol+SOC adds spin–orbit coupling to PBEsol's converged potential, without further self-consistency. The self-consistent run, which gives the work function, has a Gaussian smearing of 0.06 eV, and k-points that span 60 Å or more. In its fixed potential we took the bands and their slopes at 1094 k-points in r²SCAN, on a mesh that is 3 times as fine near the Fermi level. Our own script then continued each level linearly across its cell of that mesh, found the chemical potential at 300 K, and averaged the number of open channels over the electrons' energies. The bulk's values are calculated likewise, along the same direction. The nominal thickness is that of a layer that holds the conductor's atoms at the bulk's mean volume for an atom. The adsorption energy is over the bare film and half of a molecule of O2, at 0 K and with no zero-point energy, so a negative one binds. 1 fΩ m² is 10⁻¹⁵ Ω m², and one quantum is 77.5 µS.", "structure_found_by": "It's a flat cut through the crystal. It keeps r²SCAN's bulk lattice along its plane, in the shortest repeat. PBEsol relaxed all its atoms, both as cut and from a shaken start with no symmetry. The shaken one ended no lower, to within 4 meV, so r²SCAN then relaxed the other. Longer repeats and other packings weren't searched, so it needn't be the lowest form, and a real film might reconstruct or break up. One O atom in each 2 of those repeats was then set on the upper face at 6 places in turn, and the whole film was shaken and relaxed in PBEsol. Those ended up to 1.02 eV apart, and r²SCAN relaxed the lowest, in any symmetry that it nearly had and that cost it no energy. It did the same for the next that was over 0.02 eV higher, and this is the lower of the two. Other coverages, other orders and starts beneath the face weren't tried. The cover has one atom in every 2 repeats of the bare film, or 5.5 per nm². It's perfectly ordered, so it changes the bands but scatters nothing. Its atoms lie 3.2 Å apart, in rows that are 5.6 Å apart and run at 60° to [11-20] and 30° to [1-100]. r²SCAN's relaxation has 0.1 eV of smearing, and k-points that span 40 Å or more. With those it also tried a start with parallel moments and one with mixed signs. No moment of 0.1 μB stayed that lowers the cell by 3 meV, so the final runs start with no spin. The bare film, with which it's compared, is magnetic.", "tests": "Our sums gave free electrons' exact conductance within 1% in one, two and three dimensions, but they can miscount at a node or a small gap, usually upwards, unless the mesh there is very fine. Several metals' bulk conductances are within about 1% of those that a second code, our DFT code, gave by another method, and CoSi's and CuAl2's within 3%. A finer mesh moved most tested bulks' by at most about 1%. In seven films, of Cu, Ru, Mo, NiAl, MoP, CoSi and NbAs, a cutoff of 600 eV, 5 Å more vacuum, denser k-points or a finer mesh for the bands moved r²SCAN's conductance by at most 1.1%, its excess energy by 0.4% and its work function by 0.03 eV (0.7%). ", "lab_check": "The conductance hasn't been checked against measurements. The work functions missed our check, on 24 clean faces of ten elements, in films of 1.5 nm or more, against Derry, Kern and Worth's recommended values (as arXiv:1902.07811 quotes them). On average r²SCAN's were 0.28 eV (5.9%) off, PBEsol's 0.20 eV (4.2%) and RPBE's 0.41 eV (8.7%), mostly too low, where our mark was 5%. Their changes between faces were 38 to 43% off, against a mark of 35%, though about 89% had the right sign.", "doubts": ["Some of these results are doubtful; see the notes after them."], "results": {"r²SCAN": {"ballistic_conductance_along": {"[11-20]": {"in_quanta_of_2e2_over_h_per_nm_of_width": 5.66, "per_area_of_the_cross_section_per_fOhm_m2": 0.551, "the_bulk's_per_fOhm_m2": 0.6, "over_the_bulk's": 0.919, "over_the_bare_film's": 0.791, "quanta_with_the_chemical_potential_shifted_by_eV": {"-0.2": 7.52, "-0.1": 7.24, "+0.1": 4.22, "+0.2": 3.99}, "conductivity_over_the_bulk's_if_all_states_had_one_lifetime": 0.365}, "[1-100]": {"in_quanta_of_2e2_over_h_per_nm_of_width": 6.16, "per_area_of_the_cross_section_per_fOhm_m2": 0.6, "the_bulk's_per_fOhm_m2": 0.593, "over_the_bulk's": 1.01, "over_the_bare_film's": 0.841, "quanta_with_the_chemical_potential_shifted_by_eV": {"-0.2": 7.67, "-0.1": 7.85, "+0.1": 4.42, "+0.2": 4.39}, "conductivity_over_the_bulk's_if_all_states_had_one_lifetime": 0.414}}, "the_bulk's_density_of_states": 0.369, "mean_of_the_two_faces'_work_functions_eV": 4.55, "adsorption_energy_eV_per_atom": -4.34}, "PBEsol": {"lengths_scaled_by": 0.993, "ballistic_conductance_along": {"[11-20]": {"in_quanta_of_2e2_over_h_per_nm_of_width": 6.1, "per_area_of_the_cross_section_per_fOhm_m2": 0.599, "the_bulk's_per_fOhm_m2": 0.628, "over_the_bulk's": 0.954, "over_the_bare_film's": 0.576, "quanta_with_the_chemical_potential_shifted_by_eV": {"-0.2": 7.59, "-0.1": 7.21, "+0.1": 5.11, "+0.2": 4.74}, "conductivity_over_the_bulk's_if_all_states_had_one_lifetime": 0.415}, "[1-100]": {"in_quanta_of_2e2_over_h_per_nm_of_width": 6.61, "per_area_of_the_cross_section_per_fOhm_m2": 0.649, "the_bulk's_per_fOhm_m2": 0.62, "over_the_bulk's": 1.05, "over_the_bare_film's": 0.618, "quanta_with_the_chemical_potential_shifted_by_eV": {"-0.2": 7.89, "-0.1": 7.84, "+0.1": 5.43, "+0.2": 5.55}, "conductivity_over_the_bulk's_if_all_states_had_one_lifetime": 0.46}}, "density_of_states_at_the_chemical_potential_per_eV_and_atom_of_the_conductor": 0.954, "the_bulk's_density_of_states": 0.384, "mean_of_the_two_faces'_work_functions_eV": 4.56, "adsorption_energy_eV_per_atom": -4.42}, "RPBE": {"lengths_scaled_by": 1.0061, "ballistic_conductance_along": {"[11-20]": {"in_quanta_of_2e2_over_h_per_nm_of_width": 5.89, "per_area_of_the_cross_section_per_fOhm_m2": 0.571, "the_bulk's_per_fOhm_m2": 0.604, "over_the_bulk's": 0.945, "over_the_bare_film's": 0.583, "quanta_with_the_chemical_potential_shifted_by_eV": {"-0.2": 7.6, "-0.1": 7.2, "+0.1": 4.79, "+0.2": 4.45}, "conductivity_over_the_bulk's_if_all_states_had_one_lifetime": 0.403}, "[1-100]": {"in_quanta_of_2e2_over_h_per_nm_of_width": 6.36, "per_area_of_the_cross_section_per_fOhm_m2": 0.616, "the_bulk's_per_fOhm_m2": 0.597, "over_the_bulk's": 1.03, "over_the_bare_film's": 0.62, "quanta_with_the_chemical_potential_shifted_by_eV": {"-0.2": 7.74, "-0.1": 7.78, "+0.1": 5.07, "+0.2": 5.25}, "conductivity_over_the_bulk's_if_all_states_had_one_lifetime": 0.447}}, "density_of_states_at_the_chemical_potential_per_eV_and_atom_of_the_conductor": 1.01, "the_bulk's_density_of_states": 0.408, "mean_of_the_two_faces'_work_functions_eV": 4.33, "adsorption_energy_eV_per_atom": -3.87}, "PBEsol+SOC": {"lengths_scaled_by": 0.993, "ballistic_conductance_along": {"[11-20]": {"in_quanta_of_2e2_over_h_per_nm_of_width": 6.05, "per_area_of_the_cross_section_per_fOhm_m2": 0.593, "the_bulk's_per_fOhm_m2": 0.627, "over_the_bulk's": 0.946, "over_the_bare_film's": 0.587, "quanta_with_the_chemical_potential_shifted_by_eV": {"-0.2": 7.53, "-0.1": 7.18, "+0.1": 5.13, "+0.2": 4.58}, "conductivity_over_the_bulk's_if_all_states_had_one_lifetime": 0.406}, "[1-100]": {"in_quanta_of_2e2_over_h_per_nm_of_width": 6.55, "per_area_of_the_cross_section_per_fOhm_m2": 0.642, "the_bulk's_per_fOhm_m2": 0.619, "over_the_bulk's": 1.04, "over_the_bare_film's": 0.628, "quanta_with_the_chemical_potential_shifted_by_eV": {"-0.2": 7.78, "-0.1": 7.78, "+0.1": 5.47, "+0.2": 5.43}, "conductivity_over_the_bulk's_if_all_states_had_one_lifetime": 0.449}}, "density_of_states_at_the_chemical_potential_per_eV_and_atom_of_the_conductor": 0.95, "the_bulk's_density_of_states": 0.385}}, "agreement_on_the_conductance_per_area": {"[11-20]": {"range_across_methods_as_percent_of_their_mean": 8, "it_is": "below the bulk's in every method"}, "[1-100]": {"range_across_methods_as_percent_of_their_mean": 8, "it_is": "within 3% of the bulk's in at least one method"}}, "inside_the_film": {"about": "In r²SCAN. The shares of the conductance along [11-20] weigh each state by its projections on the atoms' spheres, which favour d orbitals.", "layers": 5, "spacings_of_the_top_layers_in_the_bulk_and_here_A": [[1.59, 1.505], [1.59, 1.634], [1.59, 1.666]], "the_cover": {"atoms_per_nm2": 5.5, "height_over_the_conductor's_highest_atom_A": 1.07, "bonds_within_1.25_times_its_shortest_A": {"Mo": [2.0, 2.15, 2.15]}, "percent_of_the_conductance": 1.0}, "percent_of_the_conductance_by_layer_from_the_top": [["Mo2", 29.8], ["P2", 0.6], ["Mo2", 34.4], ["P2", 1.0], ["Mo2", 33.3]]}, "structure_in_r²SCAN": {"repeat_A": [[4.8539, 2.8024, 0.0], [-1.618, 2.8024, 0.0]], "currents'_directions": {"[11-20]": [1.0, 0.0, 0.0], "[1-100]": [0.0, -1.0, 0.0]}, "atoms_A": [["Mo", 0.007, 0.003, 7.57], ["P", 1.622, 0.935, 8.983], ["Mo", -0.042, -0.025, 10.655], ["P", 1.627, 0.938, 12.162], ["Mo", 0.128, 0.073, 13.803], ["Mo", 1.623, 2.804, 7.567], ["P", 3.246, 3.741, 8.974], ["Mo", 1.661, 2.826, 10.635], ["P", 3.25, 3.743, 12.396], ["Mo", 1.53, 2.751, 13.766], ["O", 1.586, 0.914, 14.875]]}, "notes_on_the_results": {"doubts": ["Of the bare film. It has moments in r²SCAN, unlike the bulk in these runs. r²SCAN tends to overestimate a metal's moments, so they may be too large or spurious.", "Of the bare film. The methods differ by over half on the largest moment, which is part of their spread."]}, "run_times": ["r²SCAN relaxation of a bulk crystal, in VASP, 4 runs (1 to 2 atoms): 13 to 80 s each on 16 vCPUs (AMD EPYC).", "r²SCAN bands of a bulk crystal, in VASP (2 atoms): 307 s on 16 vCPUs (AMD EPYC).", "PBEsol relaxation of a bulk crystal, in VASP, 4 runs (1 to 2 atoms): 6 to 25 s each on 16 vCPUs (AMD EPYC).", "PBEsol bands of a bulk crystal, in VASP (2 atoms): 85 s on 16 vCPUs (Intel Xeon).", "RPBE relaxation of a bulk crystal, in VASP, 4 runs (1 to 2 atoms): 9 to 28 s each on 16 vCPUs (AMD EPYC).", "RPBE bands of a bulk crystal, in VASP (2 atoms): 112 s on 16 vCPUs (AMD EPYC).", "PBEsol bands with spin–orbit coupling of a bulk crystal, in VASP (2 atoms): 344 s on 16 vCPUs (AMD EPYC).", "PBEsol relaxation of a film, in VASP, 10 runs (5 to 11 atoms): 47 to 1,740 s each on 16 vCPUs (AMD EPYC, Intel Xeon).", "r²SCAN relaxation of a film, in VASP, 5 runs (5 to 11 atoms): 129 to 1,341 s each on 16 vCPUs (AMD EPYC, Intel Xeon).", "r²SCAN single point of a film, in VASP, 9 runs (5 to 11 atoms): 277 to 1,881 s each on 16 vCPUs (AMD EPYC, Intel Xeon).", "r²SCAN bands of a film, in VASP, 2 runs (5 to 11 atoms): 3,010 to 8,961 s each on 16 vCPUs (AMD EPYC).", "r²SCAN single point of a bulk crystal, in VASP, 2 runs (1 to 2 atoms): 17 to 59 s each on 16 vCPUs (AMD EPYC, Intel Xeon).", "PBEsol bands of a film, in VASP, 2 runs (5 to 11 atoms): 1,839 to 3,309 s each on 16 vCPUs (AMD EPYC).", "PBEsol single point of a film, in VASP, 3 runs (5 atoms): 99 to 324 s each on 16 vCPUs (AMD EPYC, Intel Xeon).", "PBEsol single point of a bulk crystal, in VASP, 2 runs (1 to 2 atoms): 12 to 16 s each on 16 vCPUs (AMD EPYC, Intel Xeon).", "RPBE bands of a film, in VASP, 2 runs (5 to 11 atoms): 1,174 to 3,148 s each on 16 vCPUs (AMD EPYC).", "RPBE single point of a film, in VASP, 3 runs (5 atoms): 124 to 252 s each on 16 vCPUs (AMD EPYC).", "RPBE single point of a bulk crystal, in VASP, 2 runs (1 to 2 atoms): 9 to 16 s each on 16 vCPUs (AMD EPYC).", "PBEsol bands with spin–orbit coupling of a film, in VASP, 2 runs (5 to 11 atoms): 2,036 to 18,833 s each on 16 vCPUs (AMD EPYC, Intel Xeon).", "r²SCAN relaxation of a molecule, in VASP, 2 runs (2 atoms): 24 to 63 s each on 16 vCPUs (AMD EPYC).", "r²SCAN single point of a molecule, in VASP (2 atoms): 34 s on 16 vCPUs (AMD EPYC).", "PBEsol relaxation of a molecule, in VASP, 2 runs (2 atoms): 14 to 30 s each on 16 vCPUs (AMD EPYC).", "PBEsol single point of a molecule, in VASP (2 atoms): 14 s on 16 vCPUs (AMD EPYC).", "RPBE relaxation of a molecule, in VASP, 2 runs (2 atoms): 17 to 28 s each on 16 vCPUs (AMD EPYC).", "RPBE single point of a molecule, in VASP (2 atoms): 13 s on 16 vCPUs (AMD EPYC)."]}